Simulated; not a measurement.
{"formula": "BaSr7Co2Fe6O24", "space_group": "Amm2", "property": "relaxed structure and formation energy", "method": {"name": "r²SCAN+U (U = 2.3 eV on Co and 2.5 eV on Fe)", "program": "dft", "known_error": "On oxides and halides with a U in our tests, it missed measured formation enthalpies by 0.03 eV per atom and volumes by 1% on average. Its competing phases and elements may have used any of our builds. Put on one zero, their energies agreed within 0.13 meV per atom in nine of ten, but about one magnetic run in fifty ended in another state."}, "notes": ["A learned potential took the relaxation's first steps, and DFT finished it. No distortion of lower symmetry was looked for, except any that an order of spins or orbitals brings, so the crystal may be unstable against one.", "The hull is built from a list of measured and predicted phases of these elements, in the same method. Most of those were relaxed by a learned potential and then loosely by DFT, which in a few left the potential's cell as it was.", "The energies of the metals with a U, and of O₂, F₂ and Cl₂, each have a shift that is fitted to measured formation enthalpies.", "The states at the Fermi level are averaged over about 0.1 eV.", "A label such as Sr1 counts that element's sites, in the structure's order.", "The formation energy is relative to bcc Ba, fcc Sr (ferromagnetic in r²SCAN, unlike the real metal; the moments lower that metal by about 8 meV per Sr atom), Co's fitted energy, Fe's fitted energy and O₂'s fitted energy.", "r²SCAN+U can choose the wrong magnetic order, or give one to a crystal that really has none."], "caution": "Some of these results are doubtful; see the notes after them.", "structure": {"cell": {"a": 7.663, "b": 10.96, "c": 10.945}, "sites": [["Ba", "2a", 0, 0, -0.0014], ["Sr", "2a", 0, 0, 0.4982], ["Sr", "2b", 0.5, 0, 0.4979], ["Sr", "2b", 0.5, 0, 0.9979], ["Sr", "4d", 0, 0.2502, 0.2482], ["Sr", "4e", 0.5, 0.2501, 0.248], ["Co", "4c", 0.2511, 0, 0.2492], ["Fe", "4c", 0.2511, 0, 0.747], ["Fe", "8f", 0.2512, 0.2487, 0.4981], ["O", "2a", 0, 0, 0.2518], ["O", "2a", 0, 0, 0.7449], ["O", "2b", 0.5, 0, 0.2482], ["O", "2b", 0.5, 0, 0.7464], ["O", "4d", 0, 0.2463, 0.4979], ["O", "4e", 0.5, 0.2482, 0.4979], ["O", "8f", 0.2508, 0.1277, 0.3766], ["O", "8f", 0.2505, 0.1237, 0.623], ["O", "8f", 0.2542, 0.131, 0.1217], ["O", "8f", 0.2545, 0.1263, 0.8707]], "relaxed_in": "r²SCAN+U (U = 2.3 eV on Co and 2.5 eV on Fe)", "before_relaxation": {"source": "a calculated one from the Materials Project", "space_group": "Amm2", "cell": {"a": 7.883, "b": 11.042, "c": 11.081}, "sites": [["Ba", "2a", 0, 0, 0], ["Sr", "2a", 0, 0, 0.4962], ["Sr", "2b", 0.5, 0, 0.4959], ["Sr", "2b", 0.5, 0, 0.9999], ["Sr", "4d", 0, 0.2482, 0.2481], ["Sr", "4e", 0.5, 0.248, 0.248], ["Co", "4c", 0.2515, 0, 0.2491], ["Fe", "4c", 0.251, 0, 0.747], ["Fe", "8f", 0.251, 0.2488, 0.4978], ["O", "2a", 0, 0, 0.252], ["O", "2a", 0, 0, 0.744], ["O", "2b", 0.5, 0, 0.2488], ["O", "2b", 0.5, 0, 0.7472], ["O", "4d", 0, 0.2457, 0.4979], ["O", "4e", 0.5, 0.2492, 0.4981], ["O", "8f", 0.2507, 0.1197, 0.3694], ["O", "8f", 0.2508, 0.1252, 0.6221], ["O", "8f", 0.2542, 0.122, 0.1291], ["O", "8f", 0.2541, 0.1277, 0.8714]]}}, "values": {"formation_energy_eV_per_atom": -2.133, "energy_above_hull_meV_per_atom": 33, "band_gap_eV": 0.0, "states_at_fermi_level_per_eV_per_atom": 0.14, "unenhanced_sommerfeld_coefficient_mJ_per_K2_per_mol_of_atoms": 0.32, "density_g_per_cm3": 5.74, "volume_Å3_per_atom": 11.49, "magnetic_order": "ferromagnetic", "kind_of_order_is_decided_in_this_method": true, "net_moment_μB_per_formula_unit": 30.04, "dimensions_of_bonding": 3, "is_polar": true, "nearest_neighbours_Å": {"Fe–O": 1.88, "Co–O": 1.91, "Sr–O": 2.68, "Ba–O": 2.77}, "neighbours": {"Ba": "12 O (9 at 2.77 and 3 at 2.78 Å) [BaO₁₂ cuboctahedron]", "Sr1, Sr2, Sr3, Sr4 and Sr5": "12 O at 2.68 to 2.76 Å [SrO₁₂ cuboctahedron]", "Co": "6 O at 1.91 to 2.00 Å [CoO₆ octahedron]", "Fe1 and Fe2": "6 O at 1.88 to 1.96 Å [FeO₆ octahedron]", "O1": "2 Co at 1.92 Å (178° apart), 3 Sr (1 at 2.70 and 2 at 2.74 Å) and 1 Ba at 2.77 Å", "O2, O5 and O10": "2 Fe at 1.92 to 1.96 Å (178 to 179° apart), 3 Sr at 2.68 to 2.74 Å and 1 Ba at 2.77 to 2.78 Å", "O3": "2 Co at 1.91 Å (179° apart) and 4 Sr (1 at 2.73 and 3 at 2.74 Å)", "O4, O6 and O8": "2 Fe at 1.91 to 1.93 Å (180° apart) and 4 Sr at 2.71 to 2.76 Å", "O7": "1 Fe at 1.88 Å, 1 Co at 1.98 Å (Fe–O–Co 180°) and 4 Sr (2 at 2.72 and 2 at 2.73 Å)", "O9": "1 Fe at 1.89 Å, 1 Co at 2.00 Å (Fe–O–Co 178°), 3 Sr (1 at 2.68, 1 at 2.72 and 1 at 2.73 Å) and 1 Ba at 2.77 Å"}, "shortest_distances_of_other_pairs_Å": {"Sr–Co": 3.32, "Sr–Fe": 3.33, "Ba–Co": 3.35, "Ba–Fe": 3.36, "Fe–Fe": 3.81, "Co–Co": 3.82, "Ba–Sr": 3.83, "Sr–Sr": 3.83, "Co–Fe": 3.85}, "lowest_mixture_of_other_formulas": [{"formula": "SrFeO3", "space_group": "Pm-3m", "share_of_atoms": 0.625, "formation_energy_eV_per_atom": -2.236, "structure_is_from": "the Materials Project"}, {"formula": "Sr4Fe3O10", "space_group": "I4/mmm", "share_of_atoms": 0.142, "formation_energy_eV_per_atom": -2.356, "structure_is_from": "Alexandria"}, {"formula": "BaCoO3", "space_group": "P6_3/mmc", "share_of_atoms": 0.125, "formation_energy_eV_per_atom": -1.956, "structure_is_from": "the Materials Project"}, {"formula": "SrCo3O6", "space_group": "C2", "share_of_atoms": 0.083, "formation_energy_eV_per_atom": -1.619, "structure_is_by_analogy": true}, {"formula": "SrO2", "space_group": "C2/c", "share_of_atoms": 0.025, "formation_energy_eV_per_atom": -2.196, "structure_is_from": "OQMD"}], "energy_above_that_mixture_meV_per_atom": 33}, "notes_on_the_results": {"notes": ["Through its 12 O, Ba shares faces with 6 Sr, 2 Co and 6 Fe, and corners with 12 Sr. Through their 12 O, Sr1 and Sr5 each share faces with 6 Sr, 2 Co and 6 Fe, and corners with 4 Ba and 8 Sr. Through its 12 O, Sr2 shares faces with 6 Sr, 2 Co and 6 Fe, and corners with 12 Sr. Through their 12 O, Sr3 and Sr4 each share faces with 2 Ba, 4 Sr, 2 Co and 6 Fe, and corners with 12 Sr. Through its 6 O, Co shares faces with 1 Ba and 7 Sr, and corners with 2 Co (Co–O–Co 178 to 179°) and 4 Fe. Through its 6 O, Fe1 shares faces with 1 Ba and 7 Sr, and corners with 6 Fe (Fe–O–Fe 178 to 180°). Through its 6 O, Fe2 shares faces with 1 Ba and 7 Sr, and corners with 2 Co and 4 Fe (Fe–O–Fe 178 to 180°).", "The SrO₂ in the mixture lies 9 meV per atom below a measured form, which is in space group I4/mmm (COD 1010114).", "No other structure of this formula was found to lie lower.", "Occupations of the d shells' natural orbitals, out of 1 for each spin, with U = 2.3 eV on Co and 2.5 eV on Fe: Co, majority 1.00 × 3, 0.94, 0.93 and minority 0.99, 0.35, 0.24, 0.23, 0.22; Fe1, majority 1.00 × 3, 0.87, 0.86 and minority 0.29 × 2, 0.18, 0.17 × 2; Fe2, majority 1.00 × 3, 0.87, 0.82 and minority 0.31, 0.28, 0.20, 0.19, 0.17.", "The electrons with a U may settle in several states, and this is the lowest that a search found in this cell.", "The crystal comes out as a metal with its U, which suits insulators: a U favours moments, and an order of charges or orbitals that would open a gap can be missed."]}, "run_times": {"relaxation_and_ground_state": ["The learned potential PET-OMat, first guess at the structure, which DFT may not use (40 atoms): 13 s on 4 vCPUs (AMD EPYC).", "r²SCAN+U single point, 51 runs: from 32 s (40 atoms, 3×3×3 k-mesh, spin-polarised) to 6.1 min (40 atoms, 200 k-points, spin-polarised) on 16 vCPUs (AMD EPYC), summing to 1.8 h.", "r²SCAN+U single point, 6 runs (40 atoms, 16 k-points, spin-polarised, light settings): 40 to 63 s each on 4 vCPUs (AMD EPYC), summing to 5.3 min.", "r²SCAN+U search for the lowest filling of the orbitals, 2 runs (spin-polarised, light settings): 7.1 min (40 atoms, 8 k-points) and 30 min (80 atoms, 4 k-points) on 16 vCPUs (AMD EPYC).", "r²SCAN+U search for the lowest filling of the orbitals (40 atoms, 8 k-points, spin-polarised, light settings): 9.4 min on 4 vCPUs (AMD EPYC).", "r²SCAN+U relaxation, 7 runs (spin-polarised): from 3.8 min (80 atoms, 48 k-points, 6 steps) to 9.9 min (80 atoms, 100 k-points, 6 steps) on 16 vCPUs (AMD EPYC), summing to 46 min.", "r²SCAN+U single point, 4 runs (spin-polarised, light settings): from 98 s (40 atoms, 54 k-points) to 6.2 min (80 atoms, 36 k-points) on 16 vCPUs (AMD EPYC), summing to 12 min.", "r²SCAN+U single point (40 atoms, 256 k-points, spin-polarised): 14 min on 32 vCPUs (Intel Xeon).", "r²SCAN+U single point, with its SCF unconverged (40 atoms, 256 k-points, spin-polarised): 21 min on 16 vCPUs (AMD EPYC).", "r²SCAN+U single point with band energies, 2 runs (40 atoms, 256 k-points, spin-polarised): 2.6 min (bands at 4 k-points) and 5.0 min (bands at 88 k-points) on 16 vCPUs (AMD EPYC).", "Together these used 70 vCPU-hours."]}}